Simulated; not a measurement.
{"material": "amorphous SiO₂/largely crystalline HfO₂ with an oxide layer of 75% Na and 25% In", "family": "dipole layers between amorphous silica and largely crystalline hafnia", "design": {"dopant": "In", "codopant": "Na", "share": 75}, "added_cations_1e14_per_cm2": {"In": 1.81, "Na": 5.44}, "method": "Learned potentials made this structure. NEP89 quenched the two films, and PET-MAD relaxed them, and then, with every mass set to 25 u, melted the middle of the stack at 5000 K, held it at 3200 K for 4.5 ps, cooled it to 1400 K in 9 ps and then to 100 K, and relaxed it. r²SCAN at 500 eV (PAW, Γ point, dipole correction) then relaxed it for up to 12 steps, towards 0.12 eV/Å. Atoms tagged 0 stayed where the potentials put them, and those tagged 2 moved as one body. The undoped stacks' and crystalline oxides' values were calculated beforehand in the DFT code, with the same PAW files. A threshold shift is the vacuum step of a blank, which is the same stack with a layer of HfO₂, less this stack's.", "check_against_measurements": "This method missed its check: for six elements, differences between mean shifts were 0.32 V off, where 0.25 was allowed and predicting no change gives 0.44. That supports a large change's direction, and not its size. The other quantities are unchecked. No measured shift was compared for In. No measured shift was compared for Na.", "limits": "There is no silicon channel, gate metal or fixed charge, and the layer was put at the interface by hand. The potentials have no explicit long-range electrostatics. PET-MAD's energies favour large dipoles more than r²SCAN's do, so it probably exaggerates differences between layers. The slab's free faces can set its gap. The melt's height is fixed by an assumed volume for each oxide, which the added thickness mostly repeats.", "note": "This is one small glass. Its step scatters from glass to glass by 0.6 to 1.2 V, depending on the layer, so only the mean of many is a prediction. A state's shares are as the DFT code divides it among the atoms, and another division would give other shares.", "zero_of_the_shifts": "The blank only adds HfO₂ to HfO₂, which should shift nothing, yet its vacuum step lies 0.26 ± 0.05 V from that of the stack with no layer, for an unknown cause. So the zero of these shifts is unsure by about that much, and those from the blank were mostly more negative than the measured ones.", "threshold_shift_of_all_cells_V": {"mean": -1.382, "standard_error": 0.087, "cells": 126, "mean_from_the_stack_with_no_layer": -1.115}, "r2SCAN": {"vacuum_step_hafnia_less_silica_eV": -0.269, "slab_gap_eV": 3.382, "highest_filled_state_shares": {"O": 0.9, "Si": 0.0, "Hf": 0.05, "Na": 0.05, "In": 0.0}, "lowest_empty_state_shares": {"O": 0.55, "Si": 0.04, "Hf": 0.05, "Na": 0.13, "In": 0.23}, "threshold_shift_V": -1.426, "largest_force_left_eV_per_angstrom": 0.041, "dopants": {"In": {"effective_coordination_number": 4.42, "oxygen_bond_angstrom": 2.092, "share_of_its_oxygens_on_Si": 0.33, "share_of_its_oxygens_on_Hf": 0.67}, "Na": {"effective_coordination_number": 3.61, "oxygen_bond_angstrom": 2.351, "share_of_its_oxygens_on_Si": 0.43, "share_of_its_oxygens_on_Hf": 0.67}}, "Si_O_Si_bridges": 44, "oxygens_on_one_Si": 8, "O_O_bonds": 0}, "structure_from_the_learned_potentials": {"cell_angstrom": [10.5, 10.5, 28.0], "elements": "O O O O O Si Si O O O O O O O Si O O Si O O O Si Si Si Si O O Si O O O Si O Si O O O O O O O Si O O O Si O Si O O Si Si O O Si O Si O O Si Si O O O Si O Si O O Si O Si O O O O Hf Hf O Hf Hf O O O O O O O O Hf O O Hf Hf O Hf O Hf Hf O O O Hf O Hf Hf O Hf O Hf O O O O Hf O Hf Hf O Hf O Hf O Hf O O O O O O O O O O O O O O O Hf Hf Hf O O O O Na Na O Na O Na O In Na In Na O", "tags": "00010000110000011110000101110100111110010010011010111110110100111001111021121221221111122221212221111121122211212212122211121112221211222121211211111111111111", "positions_angstrom": [[8.595, 2.858, 5.027], [7.49, 2.323, 7.337], [4.572, 2.184, 7.621], [5.647, 8.701, 12.512], [8.938, 7.068, 8.278], [7.246, 3.088, 5.928], [4.482, 1.883, 6.032], [7.182, 4.684, 6.21], [7.945, 3.125, 11.598], [4.792, 0.138, 9.229], [0.291, 10.341, 7.691], [3.583, 8.041, 5.575], [9.866, 8.601, 5.985], [5.073, 6.066, 6.139], [10.054, 2.414, 5.629], [10.058, 4.564, 11.306], [3.061, 9.05, 12.498], [4.914, 1.734, 9.13], [3.815, 2.427, 10.12], [5.875, 2.416, 5.348], [7.478, 7.368, 6.176], [3.532, 6.531, 6.179], [8.811, 2.454, 8.259], [4.35, 8.184, 11.814], [6.568, 6.095, 6.713], [8.818, 3.755, 9.158], [2.383, 10.271, 10.276], [3.935, 2.546, 11.726], [2.935, 6.519, 7.699], [3.342, 5.118, 9.883], [10.207, 0.818, 5.291], [3.209, 9.513, 6.162], [3.358, 3.972, 12.257], [9.032, 8.365, 11.041], [3.239, 1.251, 12.391], [1.699, 5.922, 11.815], [9.048, 1.172, 9.205], [2.65, 5.409, 5.365], [6.499, 6.269, 8.334], [6.344, 2.097, 9.821], [4.184, 0.282, 5.787], [2.167, 3.931, 5.906], [0.912, 5.659, 9.284], [8.343, 9.506, 7.804], [10.048, 2.59, 7.239], [7.692, 6.726, 9.324], [5.463, 2.546, 12.251], [9.527, 10.202, 8.701], [7.761, 5.584, 10.475], [0.786, 3.398, 5.203], [3.2, 5.41, 11.485], [2.361, 10.428, 11.923], [9.785, 9.528, 10.147], [4.107, 8.338, 10.18], [0.439, 5.832, 10.82], [2.064, 4.099, 7.54], [3.559, 9.6, 9.319], [0.946, 0.245, 12.607], [1.741, 9.798, 5.567], [8.611, 4.242, 10.668], [8.673, 8.107, 7.009], [3.147, 9.31, 7.765], [10.088, 7.153, 10.944], [4.173, 6.557, 12.053], [6.631, 6.255, 18.353], [3.262, 2.797, 5.501], [2.335, 5.307, 8.611], [7.631, 8.058, 10.242], [6.945, 4.843, 17.651], [6.756, 2.017, 11.419], [8.847, 8.614, 12.583], [0.245, 10.005, 6.101], [3.937, 2.689, 22.907], [5.068, 2.678, 19.336], [7.441, 0.997, 17.14], [1.495, 2.688, 22.967], [8.741, 0.968, 18.714], [2.644, 4.438, 22.542], [9.145, 7.938, 20.953], [0.726, 9.606, 17.313], [0.056, 6.187, 21.443], [9.185, 9.693, 22.903], [5.192, 6.295, 19.124], [1.696, 4.284, 17.589], [1.557, 2.31, 15.728], [10.226, 9.665, 19.253], [1.038, 6.086, 15.512], [9.185, 2.692, 22.905], [6.743, 2.69, 22.96], [2.644, 0.938, 22.54], [6.424, 0.94, 21.142], [6.465, 3.195, 15.506], [7.89, 4.44, 22.534], [3.488, 4.279, 18.78], [1.495, 9.686, 22.966], [0.058, 2.69, 21.437], [9.147, 0.946, 20.949], [1.162, 2.308, 17.765], [3.886, 1.006, 18.883], [7.679, 9.684, 18.828], [2.533, 2.562, 19.23], [1.215, 9.794, 15.395], [2.644, 7.937, 22.543], [4.807, 9.686, 19.314], [8.84, 8.019, 18.87], [5.306, 6.19, 21.433], [6.42, 4.44, 21.143], [7.891, 7.939, 22.535], [4.956, 0.935, 17.206], [6.185, 2.752, 17.349], [3.897, 0.94, 20.955], [10.319, 6.164, 19.26], [6.744, 6.19, 22.958], [3.937, 9.692, 22.912], [3.765, 7.899, 18.72], [3.896, 7.944, 20.956], [0.994, 6.253, 17.574], [7.894, 0.94, 22.532], [1.172, 0.939, 21.151], [0.06, 9.688, 21.436], [7.087, 7.588, 17.549], [8.869, 4.431, 18.822], [10.241, 2.716, 19.224], [5.306, 2.69, 21.434], [4.392, 3.823, 17.143], [6.397, 9.583, 15.263], [7.749, 2.758, 18.862], [1.17, 4.44, 21.156], [1.497, 6.187, 22.973], [3.94, 6.19, 22.909], [10.144, 0.94, 17.196], [6.745, 9.691, 22.961], [9.686, 4.635, 17.013], [1.994, 8.147, 17.789], [9.142, 4.446, 20.95], [3.893, 4.444, 20.953], [9.185, 6.189, 22.914], [2.156, 0.436, 17.986], [1.172, 7.934, 21.154], [6.232, 9.72, 17.183], [5.306, 9.691, 21.437], [0.332, 0.91, 14.487], [7.831, 6.221, 19.458], [6.422, 7.941, 21.144], [9.983, 7.919, 17.208], [9.111, 0.113, 14.323], [7.969, 1.829, 14.959], [3.811, 9.113, 15.025], [4.6, 8.422, 17.057], [0.135, 8.022, 14.253], [9.992, 2.782, 14.168], [4.201, 3.148, 15.01], [7.313, 0.654, 11.971], [7.29, 9.656, 13.453], [9.536, 0.982, 11.633], [0.497, 4.148, 15.282], [7.705, 5.024, 15.566], [2.695, 6.139, 18.845]]}, "structure_after_r2SCAN": {"cell_angstrom": [10.5, 10.5, 28.0], "elements": "O O O O O Si Si O O O O O O O Si O O Si O O O Si Si Si Si O O Si O O O Si O Si O O O O O O O Si O O O Si O Si O O Si Si O O Si O Si O O Si Si O O O Si O Si O O Si O Si O O O O Hf Hf O Hf Hf O O O O O O O O Hf O O Hf Hf O Hf O Hf Hf O O O Hf O Hf Hf O Hf O Hf O O O O Hf O Hf Hf O Hf O Hf O Hf O O O O O O O O O O O O O O O Hf Hf Hf O O O O Na Na O Na O Na O In Na In Na O", "tags": "00010000110000011110000101110100111110010010011010111110110100111001111021121221221111122221212221111121122211212212122211121112221211222121211211111111111111", "positions_angstrom": [[8.595, 2.858, 5.027], [7.49, 2.323, 7.337], [4.572, 2.184, 7.621], [5.65, 8.678, 12.417], [8.938, 7.068, 8.278], [7.246, 3.088, 5.928], [4.482, 1.883, 6.032], [7.182, 4.684, 6.21], [7.953, 3.108, 11.558], [4.812, 0.129, 9.226], [0.291, 10.341, 7.691], [3.583, 8.041, 5.575], [9.866, 8.601, 5.985], [5.073, 6.066, 6.139], [10.054, 2.414, 5.629], [10.058, 4.573, 11.289], [3.045, 9.048, 12.445], [4.905, 1.729, 9.121], [3.799, 2.415, 10.099], [5.875, 2.416, 5.348], [7.478, 7.368, 6.176], [3.532, 6.531, 6.179], [8.811, 2.454, 8.259], [4.328, 8.168, 11.772], [6.568, 6.095, 6.713], [8.826, 3.767, 9.139], [2.391, 10.291, 10.238], [3.945, 2.53, 11.704], [2.935, 6.519, 7.699], [3.341, 5.1, 9.874], [10.207, 0.818, 5.291], [3.209, 9.513, 6.162], [3.348, 3.949, 12.242], [9.025, 8.358, 11.029], [3.291, 1.219, 12.37], [1.702, 5.914, 11.797], [9.049, 1.173, 9.196], [2.65, 5.409, 5.365], [6.499, 6.269, 8.334], [6.34, 2.152, 9.748], [4.184, 0.282, 5.787], [2.167, 3.931, 5.906], [0.911, 5.663, 9.271], [8.343, 9.506, 7.804], [10.048, 2.59, 7.239], [7.691, 6.727, 9.324], [5.482, 2.559, 12.182], [9.527, 10.202, 8.701], [7.762, 5.585, 10.473], [0.786, 3.398, 5.203], [3.199, 5.394, 11.477], [2.359, 10.44, 11.883], [9.779, 9.528, 10.145], [4.077, 8.309, 10.139], [0.442, 5.839, 10.806], [2.064, 4.099, 7.54], [3.565, 9.601, 9.31], [0.942, 0.32, 12.51], [1.741, 9.798, 5.567], [8.617, 4.243, 10.655], [8.673, 8.107, 7.009], [3.147, 9.31, 7.765], [10.093, 7.16, 10.913], [4.173, 6.541, 12.03], [6.549, 6.35, 18.085], [3.262, 2.797, 5.501], [2.335, 5.307, 8.611], [7.626, 8.062, 10.221], [6.878, 4.946, 17.378], [6.754, 2.021, 11.336], [8.802, 8.546, 12.574], [0.245, 10.005, 6.101], [3.842, 2.787, 22.647], [4.974, 2.778, 19.076], [7.353, 1.1, 16.911], [1.401, 2.786, 22.708], [8.664, 1.078, 18.449], [2.55, 4.536, 22.282], [9.05, 8.035, 20.693], [0.66, 9.702, 17.109], [-0.038, 6.285, 21.183], [9.091, 9.791, 22.644], [5.112, 6.383, 18.858], [1.609, 4.396, 17.359], [1.527, 2.436, 15.498], [10.133, 9.775, 18.993], [0.967, 6.188, 15.284], [9.09, 2.79, 22.646], [6.649, 2.788, 22.7], [2.549, 1.036, 22.281], [6.33, 1.038, 20.882], [6.332, 3.261, 15.254], [7.796, 4.537, 22.275], [3.398, 4.391, 18.542], [1.401, 9.784, 22.706], [-0.036, 2.787, 21.177], [9.053, 1.044, 20.69], [1.08, 2.425, 17.53], [3.787, 1.113, 18.639], [7.603, 9.789, 18.592], [2.444, 2.67, 18.98], [1.183, 9.883, 15.205], [2.55, 8.034, 22.283], [4.739, 9.79, 19.042], [8.751, 8.11, 18.613], [5.212, 6.288, 21.173], [6.326, 4.538, 20.884], [7.797, 8.037, 22.275], [4.845, 1.05, 16.956], [6.09, 2.859, 17.106], [3.802, 1.038, 20.696], [10.217, 6.264, 18.989], [6.65, 6.288, 22.699], [3.843, 9.79, 22.653], [3.69, 7.985, 18.482], [3.801, 8.042, 20.696], [0.928, 6.366, 17.342], [7.799, 1.038, 22.273], [1.078, 1.037, 20.892], [-0.035, 9.785, 21.177], [7.015, 7.693, 17.304], [8.773, 4.529, 18.561], [10.145, 2.801, 18.961], [5.212, 2.787, 21.174], [4.318, 3.977, 16.911], [6.262, 9.726, 15.082], [7.656, 2.86, 18.621], [1.076, 4.538, 20.896], [1.403, 6.285, 22.714], [3.846, 6.288, 22.65], [10.073, 1.047, 16.882], [6.651, 9.788, 22.701], [9.588, 4.692, 16.747], [1.923, 8.249, 17.561], [9.047, 4.544, 20.691], [3.799, 4.542, 20.693], [9.091, 6.287, 22.655], [2.055, 0.544, 17.772], [1.078, 8.032, 20.894], [6.126, 9.833, 17.001], [5.212, 9.789, 21.178], [0.26, 1.008, 14.382], [7.73, 6.316, 19.21], [6.328, 8.039, 20.884], [9.908, 8.022, 16.949], [9.046, 0.212, 14.096], [7.887, 1.923, 14.752], [3.719, 9.266, 14.873], [4.527, 8.484, 16.826], [0.014, 8.091, 14.226], [9.909, 2.86, 13.971], [4.019, 3.214, 14.862], [7.279, 0.615, 11.788], [7.254, 9.697, 13.344], [9.505, 1.017, 11.624], [0.414, 4.255, 15.05], [7.582, 5.085, 15.251], [2.601, 6.246, 18.619]]}, "run_times": ["melt and quench of 2 cells with the learned potential PET-MAD, 64 runs (158 atoms): 2,750 to 7,012 s each on 4 vCPUs (AMD EPYC, Intel Xeon).", "r²SCAN relaxation, 126 runs (158 atoms): 117 to 786 s each on 16 vCPUs (AMD EPYC, Intel Xeon).", "HSE06 single point, 4 runs (158 atoms): 365 to 646 s each on 16 vCPUs (AMD EPYC)."]}